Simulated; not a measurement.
{"formula": "Ca2Ir2Si2C", "space_group": "C2/m", "property": "relaxed structure and formation energy", "method": {"name": "r²SCAN", "program": "dft", "known_error": "On alloys and other crystals with few anions or none in our tests, it missed measured formation enthalpies by 0.05 eV per atom and volumes by 1.5% on average. Its competing phases and elements may have used any of our builds. Put on one zero, their energies agreed within 0.13 meV per atom in nine of ten, but about one magnetic run in fifty ended in another state."}, "notes": ["A learned potential took the relaxation's first steps, and DFT finished it. No distortion of lower symmetry was looked for, except any that an order of spins or orbitals brings, so the crystal may be unstable against one.", "The values with spin–orbit coupling rest on a further run, with no atom moved. All the others leave it out.", "The hull is built from a list of measured and predicted phases of these elements, in the same method. Most of those were relaxed by a learned potential and then loosely by DFT, which in a few left the potential's cell as it was.", "In our tests the cohesive energies of 22 transition metals missed by 0.4 eV per atom on average, and a compound carries its elements' errors in proportion.", "The states at the Fermi level are averaged over about 0.1 eV.", "Our list of phases has no other structure of this formula, so none was compared."], "values": {"formation_energy_eV_per_atom": -0.713, "energy_above_hull_meV_per_atom": 104, "cohesive_energy_eV_per_atom": 5.77, "band_gap_eV": 0.0, "states_at_fermi_level_per_eV_per_atom": 0.5, "unenhanced_sommerfeld_coefficient_mJ_per_K2_per_mol_of_atoms": 1.18, "density_g_per_cm3": 7.34, "volume_Å3_per_atom": 17.22, "magnetic_order": "none", "formation_energy_with_spin_orbit_eV_per_atom": -0.707, "band_gap_with_spin_orbit_eV": 0.0, "states_at_fermi_level_with_spin_orbit_per_eV_per_atom": 0.5, "dimensions_of_bonding": 3, "is_polar": false, "nearest_neighbours_Å": {"Ir–C": 1.87, "Ir–Si": 2.42, "Ca–C": 2.66}, "neighbours": {"Ca": "2 C at 2.66 Å (100° apart), 5 Si (2 at 3.12 and 3 at 3.15 Å) and 6 Ir at 3.15 to 3.35 Å [1 more Si at 3.71 Å]", "Ir": "1 C at 1.87 Å, 3 Si at 2.42 Å, 2 Ir at 2.99 Å and 6 Ca at 3.15 to 3.35 Å", "Si": "3 Ir at 2.42 Å, 1 Si at 2.57 Å and 5 Ca (2 at 3.12 and 3 at 3.15 Å) [1 more Ca at 3.71 Å]", "C": "2 Ir at 1.87 Å (180° apart) and 4 Ca at 2.66 Å [CIr₂Ca₄ octahedron, uneven bonds, angles 80 to 100°]"}, "shortest_distances_of_other_pairs_Å": {"Ca–Ca": 3.43}, "lowest_mixture_of_other_formulas": [{"formula": "Ca3Ir4Si4", "space_group": "I-43m", "share_of_atoms": 0.524, "formation_energy_eV_per_atom": -0.969, "structure_is_from": "the Materials Project"}, {"formula": "Ca2C3", "space_group": "C2/m", "share_of_atoms": 0.238, "formation_energy_eV_per_atom": -0.28, "structure_is_from": "our own calculations"}, {"formula": "CaIr2Si2", "space_group": "I4/mmm", "share_of_atoms": 0.238, "formation_energy_eV_per_atom": -1.022, "structure_is_by_analogy": true}], "energy_above_that_mixture_meV_per_atom": 104}, "structure": {"cell": {"a": 10.831, "b": 4.065, "c": 7.079, "beta": 129.33}, "sites": [["Ca", "4i", 0.4313, 0, 0.1615], ["Ir", "4i", 0.2013, 0, 0.3093], ["Si", "4i", 0.1477, 0, 0.5939], ["C", "2a", 0, 0, 0]], "relaxed_in": "r²SCAN", "before_relaxation": {"source": "a calculated one from the Alexandria database", "space_group": "C2/m", "cell": {"a": 10.872, "b": 4.092, "c": 7.105, "beta": 129.14}, "sites": [["Ca", "4i", 0.4314, 0, 0.1618], ["Ir", "4i", 0.2019, 0, 0.3098], ["Si", "4i", 0.1467, 0, 0.5944], ["C", "2a", 0, 0, 0]]}}, "notes_on_the_results": {"notes": ["The formation energy is relative to fcc Ca, fcc Ir, diamond Si and graphite.", "No lower state came from starting with parallel or opposed spins."]}, "run_times": {"relaxation_and_ground_state": ["The learned potential PET-MAD, first guess at the structure, which DFT may not use (7 atoms): 16 s on 4 vCPUs (AMD EPYC).", "r²SCAN single point, 7 runs (7 atoms): from 10 s (80 k-points, spin-polarised) to 26 s (288 k-points, spin-polarised, light settings) on 4 vCPUs, summing to 2.3 min.", "r²SCAN single point, 4 runs (14 atoms, spin-polarised, light settings): from 11 s to 28 s (both of those: 160 k-points) on 16 vCPUs (Intel Xeon), summing to 77 s.", "r²SCAN relaxation, 2 runs (7 atoms): 10 s (360 k-points, 5 steps) and 19 s (720 k-points, 4 steps) on 16 vCPUs (Intel Xeon).", "r²SCAN single point with band energies (7 atoms, 360 k-points, bands at 505 k-points): 14 s on 16 vCPUs (Intel Xeon).", "r²SCAN single point with density of states (7 atoms, 144 k-points, 1,152-point k-mesh for the density of states): 7 s on 16 vCPUs (Intel Xeon).", "r²SCAN+SOC single point with density of states (7 atoms, 144 k-points, 1,152-point k-mesh for the density of states): 29 s on 16 vCPUs (Intel Xeon).", "Together these used 52 vCPU-minutes."]}}